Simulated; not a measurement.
{"formula": "NaPbYBr6", "space_group": "P-31c", "property": "spin–orbit splittings at the band edges", "method": {"name": "r²SCAN with spin–orbit coupling", "program": "dft", "known_error": "In our tests on 11 semiconductors with no atom heavier than tellurium, r²SCAN's split-off energies were typically 5% under the measured ones (in Carrier and Wei, arXiv:cond-mat/0403409), while its gaps are usually too narrow, and its spin splittings have had only one test against measurement (Sakano et al., arXiv:1205.3005)."}, "notes": ["The bands, and so the gap, were made self-consistent with spin–orbit coupling, with no atom moved.", "The crystal has an inversion, which with time reversal keeps every level twofold, so no band's spins are split.", "Coordinates of k are in the reciprocal axes of the conventional cell.", "The remaining notes are on the crystal's structure and ground state.", "The gap of a halide in r²SCAN+rVV10 is typically 25 to 35% too narrow, by our tests.", "With spin–orbit coupling a gap in r²SCAN+rVV10 is usually too narrow, so it needn't be nearer the real one than the gap without."], "values": {"r²SCAN_gap_without_the_coupling_eV": 3.67, "r²SCAN_gap_with_the_coupling_eV": 2.98, "valence_top_at": "Γ", "conduction_bottom_at": "near k = (0.33, 0.33, 0.46)", "valence_spin_splitting_meV": 0, "valence_spin_splitting_coefficient_α_eV_Å": 0, "conduction_spin_splitting_meV": 0, "conduction_spin_splitting_coefficient_α_eV_Å": 0}, "structure": {"cell": {"a": 7.248, "c": 12.929}, "sites": [["Na", "2c", "1/3", "2/3", 0.25], ["Pb", "2b", 0, 0, 0], ["Y", "2d", "2/3", "1/3", 0.25], ["Br", "12i", 0.0113, 0.357, 0.6261]], "relaxed_in": "r²SCAN+rVV10", "starting_structure": "a calculated one from the Alexandria database"}, "ground_state": {"method": "r²SCAN+rVV10", "program": "dft", "energy_above_hull_meV_per_atom": 21, "magnetic_order": "none"}, "notes_on_the_results": {"notes": ["Without the coupling, the conduction edge at M has three levels within 395 meV. With it, the second pair of levels there lies 121 meV higher than the first, and the third 987 meV higher. The closest fit to one threefold level has a split-off energy of 886 meV, with the reverse of the coupling's sign in p orbitals. That doesn't count as a value, since levels so far apart may be unrelated, and fit by chance.", "Without the coupling, the valence edge isn't a threefold level that lies clear of the other bands, so it gets no split-off energy."]}, "run_times": {"this_property": ["r²SCAN single point, 2 runs (18 atoms): 7 s (32 k-points) and 8 s (75 k-points) on 4 vCPUs (AMD EPYC).", "r²SCAN single point with band energies (18 atoms, 32 k-points, bands at 25 k-points): 5 s on 16 vCPUs (AMD EPYC).", "r²SCAN single point with band energies (18 atoms, 32 k-points, bands at 9 k-points): 8 s on 4 vCPUs (AMD EPYC).", "r²SCAN+SOC single point with band energies (18 atoms, 32 k-points, with a search for the band edges over many further k-points): 10 s on 16 vCPUs (AMD EPYC).", "Together these used 5.5 vCPU-minutes."]}}